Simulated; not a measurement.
{"material": "amorphous SiO₂/largely crystalline HfO₂ with an oxide layer of 75% La and 25% Ba", "family": "dipole layers between amorphous silica and largely crystalline hafnia", "design": {"dopant": "La", "codopant": "Ba", "share": 25}, "added_cations_1e14_per_cm2": {"Ba": 1.81, "La": 5.44}, "method": "Learned potentials made this structure. NEP89 quenched the two films, and PET-MAD relaxed them, and then, with every mass set to 25 u, melted the middle of the stack at 5000 K, held it at 3200 K for 4.5 ps, cooled it to 1400 K in 9 ps and then to 100 K, and relaxed it. r²SCAN at 500 eV (PAW, Γ point, dipole correction) then relaxed it for up to 12 steps, towards 0.12 eV/Å. Atoms tagged 0 stayed where the potentials put them, and those tagged 2 moved as one body. The undoped stacks' and crystalline oxides' values were calculated beforehand in the DFT code, with the same PAW files. A threshold shift is the vacuum step of a blank, which is the same stack with a layer of HfO₂, less this stack's.", "check_against_measurements": "This method missed its check: for six elements, differences between mean shifts were 0.32 V off, where 0.25 was allowed and predicting no change gives 0.44. That supports a large change's direction, and not its size. The other quantities are unchecked. No measured shift was compared for Ba.", "limits": "There is no silicon channel, gate metal or fixed charge, and the layer was put at the interface by hand. The potentials have no explicit long-range electrostatics. PET-MAD's energies favour large dipoles more than r²SCAN's do, so it probably exaggerates differences between layers. The slab's free faces can set its gap. The melt's height is fixed by an assumed volume for each oxide, which the added thickness mostly repeats.", "note": "This is one small glass. Its step scatters from glass to glass by 0.6 to 1.2 V, depending on the layer, so only the mean of many is a prediction. A state's shares are as the DFT code divides it among the atoms, and another division would give other shares.", "zero_of_the_shifts": "The blank only adds HfO₂ to HfO₂, which should shift nothing, yet its vacuum step lies 0.26 ± 0.05 V from that of the stack with no layer, for an unknown cause. So the zero of these shifts is unsure by about that much, and those from the blank were mostly more negative than the measured ones.", "threshold_shift_of_all_cells_V": {"mean": -0.888, "standard_error": 0.074, "cells": 128, "mean_from_the_stack_with_no_layer": -0.624}, "r2SCAN": {"vacuum_step_hafnia_less_silica_eV": -0.576, "slab_gap_eV": 3.831, "highest_filled_state_shares": {"O": 0.92, "Si": 0.0, "Hf": 0.04, "La": 0.03, "Ba": 0.0}, "lowest_empty_state_shares": {"O": 0.56, "Si": 0.41, "Hf": 0.0, "La": 0.0, "Ba": 0.03}, "threshold_shift_V": -0.172, "largest_force_left_eV_per_angstrom": 1.314, "dopants": {"Ba": {"effective_coordination_number": 5.52, "oxygen_bond_angstrom": 2.736, "share_of_its_oxygens_on_Si": 0.92, "share_of_its_oxygens_on_Hf": 0.25}, "La": {"effective_coordination_number": 5.0, "oxygen_bond_angstrom": 2.409, "share_of_its_oxygens_on_Si": 0.33, "share_of_its_oxygens_on_Hf": 0.52}}, "Si_O_Si_bridges": 44, "oxygens_on_one_Si": 9, "O_O_bonds": 0}, "structure_from_the_learned_potentials": {"cell_angstrom": [10.5, 10.5, 29.0], "elements": "O Si Si O Si Si O O O O O O O O Si Si O Si O O Si O Si O O O O O O O O O Si Si Si Si O Si O O O O O O O O O Si Si Si O O Si O Si Si Si O O Si O Si O O O O O O O O Si O O O O Hf O Hf Hf O O Hf O O Hf O O O O O O O O O Hf O O O O Hf Hf O Hf Hf Hf O O Hf O Hf O O Hf Hf Hf O Hf O Hf Hf O Hf O O O O O O O O O O O O Hf O O Hf O O Hf Hf O O La O O O O La O La La O Ba O O La O La O Ba O", "tags": "0011110101001001111010101000011110000011100111111000010001011110000010012121122121112112222211121212122112222122222112121111111221211112222112121111111111111111111", "positions_angstrom": [[3.792, 8.636, 7.402], [7.759, 6.128, 5.669], [9.019, 0.748, 8.621], [5.076, 8.806, 11.882], [10.02, 9.015, 8.25], [4.63, 10.125, 10.996], [2.529, 9.743, 5.473], [3.96, 4.909, 9.522], [0.84, 8.974, 7.276], [9.687, 7.479, 8.618], [9.82, 1.981, 7.804], [0.315, 0.647, 5.784], [4.185, 6.364, 11.804], [5.934, 2.507, 5.378], [5.158, 8.145, 8.143], [5.168, 7.347, 11.1], [0.535, 10.125, 14.462], [3.188, 1.144, 8.848], [2.809, 2.486, 9.677], [5.305, 6.587, 7.761], [3.638, 1.167, 15.103], [7.894, 6.068, 7.28], [5.919, 3.709, 12.302], [7.062, 10.428, 5.333], [6.946, 4.314, 11.199], [6.581, 5.103, 5.221], [7.075, 1.338, 7.531], [5.059, 8.904, 5.096], [7.426, 7.683, 5.26], [4.707, 8.014, 9.67], [3.296, 10.499, 10.06], [5.801, 10.313, 9.836], [7.836, 5.668, 11.139], [0.003, 4.905, 5.808], [1.467, 10.311, 6.558], [2.9, 5.617, 5.602], [6.392, 8.9, 7.401], [5.436, 4.038, 5.686], [5.889, 4.6, 13.647], [6.751, 6.93, 10.973], [8.822, 9.936, 7.581], [0.161, 3.307, 5.655], [8.515, 2.015, 5.482], [8.613, 5.949, 12.512], [4.837, 0.753, 12.115], [7.795, 1.197, 9.644], [2.027, 4.246, 11.386], [1.91, 9.412, 14.032], [6.222, 0.996, 8.843], [7.073, 1.446, 5.912], [10.377, 5.223, 7.407], [4.625, 1.343, 8.11], [3.629, 8.592, 5.766], [8.744, 5.411, 9.753], [6.535, 8.962, 5.762], [9.963, 1.967, 6.184], [4.356, 5.309, 8.026], [3.721, 1.792, 16.604], [9.2, 5.596, 5.087], [3.312, 3.816, 10.574], [4.553, 3.346, 11.526], [6.018, 0.923, 13.254], [10.157, 10.249, 9.447], [1.372, 5.433, 5.134], [4.016, 4.548, 5.015], [2.956, 5.472, 7.227], [5.168, 4.098, 7.301], [2.117, 0.875, 7.631], [3.134, 10.066, 15.048], [3.246, 7.139, 5.194], [9.157, 5.873, 8.26], [1.871, 7.779, 14.296], [4.261, 7.414, 23.985], [1.795, 6.919, 19.716], [0.763, 10.228, 23.94], [6.04, 9.87, 19.727], [4.226, 9.03, 20.371], [0.763, 3.608, 22.45], [4.263, 8.86, 22.463], [2.527, 4.012, 18.194], [6.015, 5.023, 21.969], [2.712, 5.27, 19.815], [7.343, 5.662, 15.842], [5.908, 3.426, 18.26], [4.262, 3.607, 22.452], [9.764, 1.653, 19.143], [4.206, 3.645, 20.333], [6.015, 10.273, 21.979], [0.762, 4.974, 23.925], [7.76, 10.227, 23.94], [7.765, 4.974, 23.925], [2.513, 5.022, 21.969], [7.418, 0.794, 19.137], [9.778, 6.988, 19.188], [2.668, 10.286, 19.854], [7.76, 2.17, 23.981], [7.443, 5.995, 19.258], [7.76, 7.414, 23.984], [9.693, 9.497, 17.973], [6.012, 6.27, 23.555], [1.212, 3.229, 14.98], [4.26, 2.168, 23.983], [0.763, 8.861, 22.466], [0.72, 2.904, 18.511], [1.384, 6.38, 15.617], [2.513, 2.493, 22.168], [9.513, 7.747, 22.174], [7.762, 8.861, 22.464], [9.511, 10.274, 21.984], [5.953, 4.86, 19.817], [6.012, 7.747, 22.172], [2.512, 10.274, 21.981], [9.512, 6.268, 23.555], [9.511, 1.026, 23.564], [2.512, 6.269, 23.555], [0.732, 9.431, 20.233], [9.301, 5.244, 19.868], [0.762, 2.17, 23.98], [9.338, 10.274, 19.754], [6.012, 1.022, 23.562], [0.692, 2.294, 16.609], [0.868, 8.001, 18.34], [2.167, 1.666, 19.292], [2.648, 4.792, 15.182], [0.737, 4.154, 20.234], [7.771, 3.69, 20.316], [7.818, 9.034, 20.366], [9.511, 2.495, 22.17], [4.266, 10.226, 23.937], [2.294, 9.493, 18.093], [4.263, 4.973, 23.926], [6.704, 2.355, 12.845], [0.038, 4.936, 15.084], [4.549, 0.739, 19.218], [7.92, 2.589, 18.352], [9.513, 5.022, 21.968], [6.01, 2.494, 22.169], [7.761, 3.609, 22.451], [2.513, 7.748, 22.173], [8.102, 2.252, 16.429], [3.979, 2.495, 18.487], [2.512, 1.024, 23.563], [4.494, 5.986, 19.143], [0.762, 7.414, 23.984], [6.953, 7.928, 13.888], [8.089, 8.791, 15.52], [6.105, 8.802, 18.093], [5.189, 1.173, 14.638], [2.635, 1.988, 14.147], [8.421, 4.109, 14.521], [10.454, 7.272, 16.666], [4.994, 5.153, 15.692], [8.102, 7.408, 17.406], [9.459, 4.078, 18.227], [1.09, 1.328, 11.901], [2.502, 7.0, 17.131], [7.081, 10.264, 13.442], [9.301, 0.237, 15.743], [5.142, 7.334, 15.261], [4.149, 8.624, 16.899], [10.236, 2.548, 13.861], [1.722, 6.718, 11.789], [2.2, 9.598, 12.474]]}, "structure_after_r2SCAN": {"cell_angstrom": [10.5, 10.5, 29.0], "elements": "O Si Si O Si Si O O O O O O O O Si Si O Si O O Si O Si O O O O O O O O O Si Si Si Si O Si O O O O O O O O O Si Si Si O O Si O Si Si Si O O Si O Si O O O O O O O O Si O O O O Hf O Hf Hf O O Hf O O Hf O O O O O O O O O Hf O O O O Hf Hf O Hf Hf Hf O O Hf O Hf O O Hf Hf Hf O Hf O Hf Hf O Hf O O O O O O O O O O O O Hf O O Hf O O Hf Hf O O La O O O O La O La La O Ba O O La O La O Ba O", "tags": "0011110101001001111010101000011110000011100111111000010001011110000010012121122121112112222211121212122112222122222112121111111221211112222112121111111111111111111", "positions_angstrom": [[3.792, 8.636, 7.402], [7.759, 6.128, 5.669], [8.954, 0.72, 8.574], [5.393, 8.818, 11.8], [10.001, 9.013, 8.227], [4.478, 10.068, 11.054], [2.529, 9.743, 5.473], [3.924, 4.957, 9.533], [0.84, 8.974, 7.276], [9.666, 7.48, 8.61], [9.82, 1.981, 7.804], [0.315, 0.647, 5.784], [4.649, 6.322, 11.851], [5.934, 2.507, 5.378], [5.158, 8.145, 8.143], [5.436, 7.385, 11.019], [0.879, 10.249, 13.578], [3.199, 1.174, 8.809], [2.828, 2.533, 9.638], [5.305, 6.587, 7.761], [3.879, 1.35, 14.748], [7.894, 6.068, 7.28], [5.956, 3.849, 12.26], [7.062, 10.428, 5.333], [6.838, 4.483, 11.044], [6.581, 5.103, 5.221], [7.075, 1.338, 7.531], [5.059, 8.904, 5.096], [7.426, 7.683, 5.26], [4.591, 7.849, 9.664], [3.237, 10.526, 9.946], [5.613, 10.082, 9.639], [7.873, 5.706, 11.004], [0.003, 4.905, 5.808], [1.467, 10.311, 6.558], [2.9, 5.617, 5.602], [6.392, 8.9, 7.401], [5.436, 4.038, 5.686], [5.982, 4.627, 13.665], [6.994, 7.058, 10.632], [8.822, 9.92, 7.513], [0.161, 3.307, 5.655], [8.515, 2.015, 5.482], [8.591, 5.996, 12.392], [5.196, 0.845, 11.826], [7.708, 1.019, 9.633], [2.081, 4.271, 11.404], [2.338, 9.582, 13.533], [6.153, 0.852, 8.81], [7.073, 1.446, 5.912], [10.377, 5.223, 7.407], [4.625, 1.343, 8.11], [3.629, 8.592, 5.766], [8.848, 5.302, 9.721], [6.535, 8.962, 5.762], [9.963, 1.967, 6.184], [4.356, 5.309, 8.026], [4.01, 2.027, 16.22], [9.2, 5.596, 5.087], [3.354, 3.804, 10.578], [4.577, 3.393, 11.542], [6.347, 1.037, 12.984], [10.122, 10.24, 9.413], [1.372, 5.433, 5.134], [4.016, 4.548, 5.015], [2.956, 5.472, 7.227], [5.168, 4.098, 7.301], [2.117, 0.875, 7.631], [3.263, 10.272, 14.76], [3.246, 7.139, 5.194], [9.157, 5.873, 8.26], [2.102, 7.956, 13.673], [4.615, 7.599, 23.581], [2.302, 7.139, 19.212], [1.118, 10.413, 23.536], [6.404, 10.057, 19.356], [4.574, 9.225, 19.967], [1.117, 3.793, 22.046], [4.618, 9.045, 22.059], [2.902, 4.192, 17.765], [6.369, 5.208, 21.564], [3.074, 5.432, 19.395], [7.621, 6.089, 15.434], [6.293, 3.569, 17.87], [4.616, 3.792, 22.048], [10.154, 1.83, 18.746], [4.572, 3.829, 19.932], [6.369, 10.458, 21.574], [1.116, 5.158, 23.521], [8.115, 10.412, 23.535], [8.119, 5.159, 23.521], [2.867, 5.207, 21.565], [7.786, 0.989, 18.848], [10.229, 7.113, 18.816], [3.003, 10.486, 19.463], [8.114, 2.355, 23.577], [7.826, 6.183, 18.91], [8.114, 7.599, 23.579], [10.05, 9.652, 17.614], [6.366, 6.454, 23.151], [1.454, 3.455, 14.493], [4.615, 2.353, 23.579], [1.117, 9.046, 22.061], [1.092, 3.078, 18.073], [1.653, 6.634, 15.1], [2.868, 2.678, 21.764], [9.867, 7.932, 21.769], [8.117, 9.046, 22.06], [9.866, 10.458, 21.579], [6.332, 5.023, 19.394], [6.366, 7.932, 21.768], [2.866, 10.459, 21.576], [9.866, 6.453, 23.151], [9.865, 1.211, 23.16], [2.866, 6.454, 23.151], [1.098, 9.595, 19.851], [9.676, 5.394, 19.46], [1.117, 2.355, 23.576], [9.704, 10.455, 19.354], [6.366, 1.207, 23.158], [1.064, 2.548, 16.164], [1.226, 8.191, 17.905], [2.542, 1.871, 18.912], [2.891, 5.017, 14.765], [1.116, 4.366, 19.798], [8.128, 3.844, 19.91], [8.182, 9.19, 19.958], [9.866, 2.68, 21.765], [4.621, 10.411, 23.533], [2.609, 9.709, 17.707], [4.618, 5.158, 23.521], [6.905, 2.548, 12.674], [0.308, 5.158, 14.562], [4.9, 0.872, 18.721], [8.306, 2.72, 17.996], [9.868, 5.207, 21.563], [6.365, 2.679, 21.765], [8.116, 3.794, 22.046], [2.867, 7.933, 21.769], [8.42, 2.379, 16.061], [4.35, 2.664, 18.081], [2.867, 1.209, 23.159], [4.872, 6.059, 18.566], [1.117, 7.599, 23.58], [7.266, 7.911, 13.684], [8.522, 8.949, 15.14], [6.494, 9.061, 17.688], [5.441, 1.097, 14.363], [2.903, 2.158, 13.755], [8.581, 4.324, 14.342], [10.786, 7.448, 16.258], [5.048, 5.503, 15.579], [8.462, 7.696, 17.13], [9.809, 4.236, 17.807], [1.076, 1.475, 11.563], [2.882, 7.232, 16.54], [7.574, 10.536, 13.212], [9.473, 0.47, 14.938], [5.352, 7.626, 14.947], [4.495, 8.97, 16.562], [10.385, 2.592, 13.586], [2.243, 6.808, 11.281], [3.106, 9.788, 12.113]]}, "run_times": ["melt and quench of 2 cells with the learned potential PET-MAD, 64 runs (163 atoms): 2,052 to 6,384 s each on 4 vCPUs (AMD EPYC, Intel Xeon).", "r²SCAN relaxation, 128 runs (163 atoms): 150 to 1,364 s each on 16 vCPUs (AMD EPYC, Intel Xeon).", "HSE06 single point, 4 runs (163 atoms): 572 to 714 s each on 16 vCPUs (AMD EPYC)."]}